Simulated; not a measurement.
{"formula": "Y4AuPSe2", "space_group": "P2/m", "property": "Mössbauer parameters", "of": {"nucleus": "197Au"}, "method": {"name": "r²SCAN", "program": "dft", "known_error": "Those of linear gold(I) were 11 to 38% too small, and those of square-planar gold(III) up to 1.9 mm/s off, most of all where the measured one is near zero."}, "notes": ["Spin–orbit coupling is left out, which can move the gradients at and beside Au. In our tests it moved some heavy elements' by next to nothing, and Bi's in Bi₂Se₃ by over half.", "The line was fitted to shifts from −1.47 to +2.45 mm/s, so one outside that range may be further off."], "structure": {"cell": {"a": 7.142, "b": 4.025, "c": 7.128, "beta": 108.63}, "sites": [["Y", "2m", 0.2357, 0, 0.7379], ["Y", "2n", 0.2423, 0.5, 0.2536], ["Au", "1a", 0, 0, 0], ["P", "1f", 0, 0.5, 0.5], ["Se", "1e", 0.5, 0.5, 0], ["Se", "1g", 0.5, 0, 0.5]], "relaxed_in": "r²SCAN", "starting_structure": "a calculated one from the Alexandria database"}, "values": {"sites": {"Au": {"isomer_shift_mm_per_s": null, "quadrupole_splitting_mm_per_s": 1.79, "Vzz_1e21_V_per_m2": 16.3, "asymmetry": 0.49, "Vzz_axis": "along b"}}}, "ground_state": {"method": "r²SCAN", "program": "dft", "energy_above_hull_meV_per_atom": 69, "magnetic_order": "none"}, "notes_on_the_results": {"notes": ["The parameters are for atoms at rest. Velocities are for the γ ray of 77.3 keV. The splitting has the sign of eQVzz, for the ground level's tabulated quadrupole moment Q of +547 mb (Stone, IAEA, INDC(NDS)-0833, 2021).", "At Au the isomer shift comes out as +8.60 mm/s.", "By Löwdin's projections in the DFT code, Au's d orbitals hold 9.56 electrons, and dxy + dx²−y² − (dxz + dyz)/2 − dz² is 0.00, with z along the axis of Vzz. These counts move charge from anions to cations, so they compare only between sites with like neighbours, and to about 0.03 electron. A positive imbalance makes Vzz more positive, but uneven p orbitals, which aren't counted, often outweigh it.", "The isomer shift is against a source in Pt, from the density at the nucleus by a straight line that is fitted to the measured shifts of 12 sites. It misses those by nearly a fifth of their range, so the shift isn't given as a value."]}, "run_times": {"this_property": ["r²SCAN single point with electric field gradients (8 atoms, 1,920 k-points): 2.9 min on 16 vCPUs (Intel Xeon).", "r²SCAN single point with electric field gradients on a coarser k-mesh as a check (8 atoms, 960 k-points): 1.9 min on 4 vCPUs (Intel Xeon).", "r²SCAN single point (8 atoms, 420 k-points): 11 s on 16 vCPUs (AMD EPYC).", "Together these used 56 vCPU-minutes."]}}